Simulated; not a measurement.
{"formula": "Fe3Ni12Ga", "space_group": "P4/mmm", "property": "electric field gradients and quadrupole couplings", "method": {"name": "r²SCAN", "program": "dft", "known_error": "In our tests on 74 crystals, none a known magnet or with a U, 83 quadrupole couplings lay typically 10% from the measured ones, but small ones can be far off, and in four salts with nearly degenerate d orbitals Fe's Mössbauer splittings were mostly 1.6 to 3 times too large."}, "notes": ["The gradients are those of the magnetic state, whose order, uneven filling of the orbitals or slight distortion can give a site a gradient or an asymmetry that the structure's symmetry forbids.", "The remaining notes are on the crystal's structure and ground state.", "r²SCAN can give a metal moments that are too large, or that the real one lacks, and can choose the wrong order."], "caution": "Some of these results are doubtful; see the notes after them.", "values": {"sites": null}, "structure": {"cell": {"a": 3.521, "c": 14.065}, "sites": [["Fe", "1a", 0, 0, 0], ["Fe", "2g", 0, 0, 0.2499], ["Ni", "1c", 0.5, 0.5, 0], ["Ni", "1d", 0.5, 0.5, 0.5], ["Ni", "2h", 0.5, 0.5, 0.2488], ["Ni", "4i", 0, 0.5, 0.1245], ["Ni", "4i", 0, 0.5, 0.3722], ["Ga", "1b", 0, 0, 0.5]], "relaxed_in": "r²SCAN", "starting_structure": "a calculated one from the Alexandria database"}, "ground_state": {"method": "r²SCAN", "program": "dft", "energy_above_hull_meV_per_atom": 0, "magnetic_order": "ferromagnetic"}, "notes_on_the_results": {"notes": ["The gradients are for atoms at rest. Vzz is the tensor's principal value of largest size, in 10²¹ V/m², and η its asymmetry. C_Q is the size of eQVzz/h, for ⁶⁹Ga, which has spin 3/2 and Q = +171 mb (Stone, IAEA, INDC(NDS)-0833, 2021). A site's number counts its element's sites in the structure's order. None is given as a value, since a gradient at Ga didn't settle.", "The gradient at Ga didn't settle, since its Vzz of about +0.06 changes by 0.09 on a coarser mesh of k-points.", "Vzz at other sites: Fe1 −0.11, Fe2 +0.42, Ni1 +0.93, Ni2 −1.20, Ni3 +0.69, Ni4 +1.00, Ni5 −0.44. Vzz at Fe1 is unsure, since it changes much with the k-points.", "At another element's site that isn't called unsure, a coarser mesh of k-points may change the gradient by up to a quarter, or by 0.04 × 10²¹ V/m² where it is small."]}, "run_times": {"this_property": ["r²SCAN single point with electric field gradients, 2 runs (16 atoms, spin-polarised): 42 s (512 k-points) and 2.2 min (1,014 k-points) on 16 vCPUs."]}}